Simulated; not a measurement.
{"material": "amorphous SiO₂/largely crystalline HfO₂ with an oxide layer of Sm, at 3.6×10¹⁴ cations/cm²", "family": "thinner and thicker dipole layers between amorphous silica and largely crystalline hafnia", "design": {"dopant": "Sm", "codopant": null, "share": 50, "cations": 4}, "added_cations_1e14_per_cm2": {"Sm": 3.63}, "method": "Learned potentials made this structure. NEP89 quenched the two films, and PET-MAD relaxed them, and then, with every mass set to 25 u, melted the middle of the stack at 5000 K, held it at 3200 K for 4.5 ps, cooled it to 1400 K in 9 ps and then to 100 K, and relaxed it. r²SCAN in our DFT code at 500 eV (PAW, Γ point, dipole correction) then relaxed it for up to 12 steps, towards 0.12 eV/Å. Atoms tagged 0 stayed where the potentials put them, and those tagged 2 moved as one body. The undoped stacks' and crystalline oxides' values were calculated beforehand in our DFT code, with the same PAW files. A threshold shift is the vacuum step of a blank, which is the same stack with a layer of HfO₂, less this stack's. The learned potential is poor for open 4f shells, so it melted Y in place of Sm, and only the DFT relaxation tells the two apart. There Sm is trivalent, with its 4f electrons held in the core, so their levels are left out of the gap. The blank's layer has as many cations as this one. What HSE06 adds to the blank is taken from a blank with eight. No cell was tested for whether bonds still join the silica to the hafnia.", "check_against_measurements": "At this dose the method failed its check. With La, Al and Y, mean shifts from the blank were 0.165 V off, where predicting no shift gives 0.166, though the three came out in the measured order. From the stack with no layer, which wasn't the check's zero, they were 0.05 V off. The measured values were interpolated or scaled from other doses, and the other elements and quantities are unchecked at this one. No measured shift was compared for Sm.", "limits": "There is no silicon channel, gate metal or fixed charge, and the layer was put at the interface by hand. The potentials have no explicit long-range electrostatics. PET-MAD's energies favour large dipoles more than r²SCAN's do, so it probably exaggerates differences between layers. The slab's free faces can set its gap. The melt's height is fixed by an assumed volume for each oxide, which the added thickness mostly repeats.", "note": "This is one small glass. Its step scatters from glass to glass by 0.6 to 1.2 V, depending on the layer, so only the mean of many is a prediction. A state's shares are as our DFT code divides it among the atoms, and another division would give other shares.", "caution": "Some of these results are doubtful; see the notes after them.", "zero_of_the_shifts": "The blank only adds HfO₂ to HfO₂, which should shift nothing, yet its vacuum step lies 0.21 ± 0.05 V from that of the stack with no layer, for an unknown cause. So the zero of these shifts is unsure by about that much, and those from the blank were mostly more negative than the measured ones.", "threshold_shift_of_all_cells_V": {"mean": -0.344, "standard_error": 0.074, "cells": 128, "mean_from_the_stack_with_no_layer": -0.13}, "r2SCAN": {"vacuum_step_hafnia_less_silica_eV": -1.016, "slab_gap_eV": 3.871, "highest_filled_state_shares": {"O": 0.95, "Si": 0.0, "Hf": 0.04, "Sm": 0.01}, "lowest_empty_state_shares": {"O": 0.51, "Si": 0.02, "Hf": 0.39, "Sm": 0.08}, "threshold_shift_V": -0.431, "largest_force_left_eV_per_angstrom": 0.695, "dopants": {"Sm": {"effective_coordination_number": 6.39, "oxygen_bond_angstrom": 2.407, "share_of_its_oxygens_on_Si": 0.23, "share_of_its_oxygens_on_Hf": 0.95}}, "Si_O_Si_bridges": 42, "oxygens_on_one_Si": 12, "O_O_bonds": 0}, "structure_from_the_learned_potentials": {"cell_angstrom": [10.5, 10.5, 28.0], "elements": "O Si O O O O Si O O O Si O O Si O O Si Si Si O O Si O O O Si Si O Si O O O Si O O Si Si O O Si O Si O Si O O O O Si Si O O Si O O Si O O Si O O O O O O O Si O O O Si O O O Hf O O O O O Hf O O Hf O O Hf O O O Hf O O O Hf O O O Hf O Hf O O O O O O O O O O O Hf O O Hf Hf Hf O O Hf O O Hf Hf Hf Hf Hf Hf Hf O O O Hf Hf Hf O O O O O O Hf O O O O Sm Sm O O Sm O Sm", "tags": "0100100010110011011101001011001101001001100010000001001000010111011011111122122211121122122121122121112221121222221121222221212221111111211112121111111111", "positions_angstrom": [[7.891, 5.193, 6.463], [9.282, 1.806, 10.505], [6.822, 0.282, 8.193], [1.609, 0.13, 8.144], [1.883, 1.471, 10.432], [0.536, 1.276, 6.022], [8.693, 3.921, 7.128], [8.406, 7.182, 8.165], [3.187, 10.324, 14.473], [0.491, 7.145, 8.057], [8.93, 4.655, 10.286], [7.77, 1.886, 9.988], [2.058, 3.404, 5.514], [9.74, 7.282, 9.103], [9.782, 6.048, 10.193], [4.767, 9.885, 10.032], [4.563, 2.6, 8.402], [0.483, 2.42, 18.059], [3.443, 4.957, 11.749], [7.569, 4.968, 11.121], [5.439, 8.671, 7.896], [8.649, 9.442, 10.904], [3.94, 5.146, 5.375], [1.858, 6.798, 5.784], [3.16, 5.354, 10.173], [4.308, 0.776, 6.073], [6.603, 5.064, 12.454], [1.25, 9.809, 16.948], [6.03, 9.64, 9.047], [7.02, 7.79, 5.99], [4.71, 8.476, 12.26], [3.898, 1.101, 12.277], [7.302, 1.797, 8.459], [9.734, 8.647, 9.99], [4.41, 7.724, 5.629], [0.564, 7.515, 6.461], [4.292, 8.468, 10.71], [9.622, 7.086, 5.833], [4.414, 2.258, 5.325], [3.207, 2.074, 11.177], [9.264, 0.414, 11.353], [1.221, 1.483, 8.946], [6.127, 2.892, 8.5], [3.434, 6.524, 6.111], [5.046, 5.043, 12.004], [3.928, 3.719, 7.447], [5.436, 10.142, 5.716], [4.317, 1.161, 7.665], [8.194, 6.815, 6.584], [3.628, 3.622, 5.858], [8.135, 2.38, 7.175], [2.638, 5.814, 12.841], [0.884, 2.815, 6.443], [3.536, 6.479, 7.72], [10.134, 1.479, 9.181], [1.424, 10.497, 6.522], [8.848, 4.271, 8.688], [2.868, 0.084, 5.785], [5.616, 8.594, 6.28], [9.624, 3.321, 11.038], [0.703, 9.109, 6.203], [7.226, 9.274, 10.111], [2.875, 3.449, 11.929], [2.846, 7.991, 10.06], [10.112, 3.799, 6.354], [4.138, 2.474, 9.931], [3.6, 6.667, 9.336], [1.507, 2.741, 7.959], [5.055, 7.179, 9.964], [8.255, 8.819, 12.339], [4.3, 0.806, 13.843], [6.897, 6.514, 13.268], [2.241, 7.468, 18.018], [5.87, 0.886, 16.524], [10.086, 0.626, 21.146], [8.339, 10.01, 20.859], [6.983, 3.299, 18.262], [6.587, 9.688, 22.671], [8.337, 7.286, 20.667], [8.334, 2.037, 20.66], [1.477, 5.623, 14.44], [4.241, 2.222, 14.736], [10.031, 5.353, 13.98], [4.835, 8.54, 22.248], [10.048, 5.689, 19.042], [1.574, 3.569, 18.384], [1.335, 8.542, 22.252], [1.335, 4.764, 20.862], [1.546, 3.529, 14.618], [4.835, 10.011, 20.856], [8.335, 3.288, 22.246], [1.024, 2.034, 16.575], [8.336, 4.761, 20.859], [4.812, 4.156, 16.729], [8.162, 8.51, 18.656], [3.087, 1.995, 22.615], [3.09, 7.246, 22.624], [10.464, 5.378, 16.499], [6.586, 5.875, 21.15], [3.986, 2.084, 17.945], [1.408, 9.124, 18.771], [10.263, 1.202, 18.927], [4.833, 4.763, 20.86], [6.582, 7.247, 22.619], [6.585, 1.996, 22.613], [3.472, 5.35, 18.953], [6.498, 5.757, 18.947], [4.832, 7.288, 20.664], [6.877, 3.909, 13.525], [4.833, 2.037, 20.659], [10.082, 1.994, 22.618], [1.335, 10.012, 20.859], [3.085, 0.626, 21.144], [1.332, 7.29, 20.669], [3.062, 10.331, 19.101], [8.193, 1.649, 18.5], [8.337, 8.54, 22.25], [6.51, 8.529, 13.153], [3.084, 9.688, 22.672], [1.332, 2.039, 20.662], [4.834, 3.288, 22.245], [10.087, 9.686, 22.675], [10.083, 7.244, 22.628], [2.855, 3.119, 16.114], [10.085, 5.878, 21.153], [4.898, 3.714, 18.65], [1.334, 3.29, 22.248], [6.587, 0.624, 21.144], [3.084, 5.878, 21.152], [7.347, 0.048, 15.637], [8.264, 10.281, 17.45], [1.585, 7.544, 14.952], [6.495, 0.83, 19.131], [8.322, 5.088, 18.028], [1.374, 5.567, 17.954], [4.851, 0.082, 18.133], [6.585, 4.436, 22.673], [6.15, 8.831, 18.651], [9.489, 3.175, 17.74], [8.295, 7.077, 17.325], [7.403, 8.6, 14.972], [10.085, 4.435, 22.675], [2.543, 9.008, 15.782], [3.083, 4.436, 22.675], [7.905, 4.719, 16.051], [10.015, 8.921, 19.154], [5.827, 0.058, 13.909], [6.318, 3.159, 15.441], [4.699, 7.186, 18.328], [2.53, 5.141, 16.248], [8.228, 1.794, 15.345], [9.909, 3.431, 15.333], [4.22, 8.974, 16.926], [8.592, 6.542, 15.076]]}, "structure_after_r2SCAN": {"cell_angstrom": [10.5, 10.5, 28.0], "elements": "O Si O O O O Si O O O Si O O Si O O Si Si Si O O Si O O O Si Si O Si O O O Si O O Si Si O O Si O Si O Si O O O O Si Si O O Si O O Si O O Si O O O O O O O Si O O O Si O O O Hf O O O O O Hf O O Hf O O Hf O O O Hf O O O Hf O O O Hf O Hf O O O O O O O O O O O Hf O O Hf Hf Hf O O Hf O O Hf Hf Hf Hf Hf Hf Hf O O O Hf Hf Hf O O O O O O Hf O O O O Sm Sm O O Sm O Sm", "tags": "0100100010110011011101001011001101001001100010000001001000010111011011111122122211121122122121122121112221121222221121222221212221111111211112121111111111", "positions_angstrom": [[7.891, 5.193, 6.463], [9.289, 1.788, 10.477], [6.822, 0.282, 8.193], [1.609, 0.13, 8.144], [1.794, 1.499, 10.439], [0.536, 1.276, 6.022], [8.693, 3.921, 7.128], [8.406, 7.182, 8.165], [2.955, 10.229, 14.222], [0.491, 7.145, 8.057], [8.971, 4.642, 10.265], [7.772, 1.879, 9.984], [2.058, 3.404, 5.514], [9.74, 7.282, 9.103], [9.798, 6.052, 10.192], [4.73, 9.893, 9.984], [4.563, 2.6, 8.402], [0.146, 2.429, 17.623], [3.468, 4.928, 11.699], [7.54, 4.896, 10.963], [5.439, 8.671, 7.896], [8.657, 9.428, 10.939], [3.94, 5.146, 5.375], [1.858, 6.798, 5.784], [3.199, 5.315, 10.123], [4.308, 0.776, 6.073], [6.65, 4.906, 12.331], [0.877, 9.871, 16.467], [6.03, 9.64, 9.047], [7.02, 7.79, 5.99], [4.52, 8.471, 12.209], [3.769, 1.053, 12.126], [7.302, 1.797, 8.459], [9.706, 8.662, 9.964], [4.41, 7.724, 5.629], [0.564, 7.515, 6.461], [4.182, 8.5, 10.648], [9.622, 7.086, 5.833], [4.414, 2.258, 5.325], [3.124, 2.111, 11.131], [9.256, 0.413, 11.364], [1.221, 1.483, 8.946], [6.127, 2.892, 8.5], [3.434, 6.524, 6.111], [5.062, 4.815, 11.98], [3.928, 3.719, 7.447], [5.436, 10.142, 5.716], [4.317, 1.161, 7.665], [8.194, 6.815, 6.584], [3.628, 3.622, 5.858], [8.135, 2.38, 7.175], [2.703, 5.884, 12.735], [0.884, 2.815, 6.443], [3.536, 6.479, 7.72], [10.118, 1.447, 9.142], [1.424, 10.497, 6.522], [8.848, 4.271, 8.688], [2.868, 0.084, 5.785], [5.616, 8.594, 6.28], [9.659, 3.299, 11.006], [0.703, 9.109, 6.203], [7.167, 9.277, 10.212], [2.787, 3.472, 11.89], [2.778, 7.97, 9.972], [10.112, 3.799, 6.354], [4.07, 2.502, 9.9], [3.587, 6.651, 9.319], [1.507, 2.741, 7.959], [5.015, 7.205, 9.968], [8.315, 8.742, 12.359], [4.076, 0.758, 13.695], [6.84, 6.41, 13.022], [1.77, 7.545, 17.396], [5.452, 0.691, 16.175], [9.764, 0.62, 20.667], [8.016, 10.004, 20.38], [6.613, 3.228, 17.706], [6.264, 9.682, 22.192], [8.015, 7.281, 20.188], [8.012, 2.031, 20.18], [1.237, 5.595, 14.078], [3.928, 2.198, 14.533], [9.85, 5.333, 13.457], [4.513, 8.535, 21.769], [9.766, 5.704, 18.585], [1.318, 3.542, 17.848], [1.013, 8.536, 21.773], [1.012, 4.758, 20.382], [1.281, 3.545, 14.239], [4.513, 10.005, 20.377], [8.013, 3.282, 21.766], [0.629, 2.037, 16.119], [8.014, 4.756, 20.38], [4.585, 4.553, 16.514], [7.826, 8.496, 18.318], [2.765, 1.989, 22.136], [2.768, 7.241, 22.145], [10.268, 5.38, 16.004], [6.264, 5.87, 20.671], [3.727, 2.214, 17.422], [1.046, 9.193, 18.303], [9.942, 1.14, 18.404], [4.511, 4.757, 20.381], [6.26, 7.242, 22.14], [6.262, 1.99, 22.134], [3.003, 5.429, 18.586], [6.2, 5.661, 18.544], [4.51, 7.282, 20.185], [7.071, 3.723, 13.338], [4.511, 2.031, 20.18], [9.76, 1.988, 22.139], [1.013, 10.006, 20.38], [2.763, 0.62, 20.665], [1.01, 7.284, 20.19], [2.714, 10.412, 18.616], [7.88, 1.571, 17.805], [8.015, 8.534, 21.771], [6.41, 8.351, 12.876], [2.762, 9.682, 22.193], [1.01, 2.033, 20.183], [4.512, 3.282, 21.766], [9.765, 9.681, 22.196], [9.761, 7.239, 22.148], [2.443, 3.138, 15.829], [9.763, 5.872, 20.674], [4.636, 3.702, 18.304], [1.012, 3.284, 21.768], [6.265, 0.619, 20.665], [2.762, 5.872, 20.673], [6.953, -0.012, 15.272], [7.923, 10.103, 17.03], [0.849, 7.552, 14.55], [6.231, 0.773, 18.654], [8.007, 5.07, 17.649], [1.067, 5.598, 17.587], [4.562, -0.139, 17.774], [6.262, 4.43, 22.194], [5.772, 8.718, 18.201], [9.201, 3.26, 17.474], [8.052, 7.07, 17.025], [7.025, 8.52, 14.728], [9.763, 4.429, 22.196], [2.088, 8.883, 15.403], [2.761, 4.43, 22.196], [7.702, 4.838, 15.695], [9.701, 8.909, 18.747], [5.64, 0.118, 13.646], [5.981, 3.24, 15.304], [4.414, 6.917, 17.585], [2.282, 5.213, 15.862], [7.87, 1.799, 15.648], [9.482, 3.468, 14.787], [3.827, 8.869, 16.486], [8.805, 6.805, 14.789]]}, "notes_on_the_results": {"known_limit": "Where our DFT code holds a lanthanide's 4f shell in the core, it uses pslibrary's PAW files with an added f projector. That projector was set by agreement with VASP, so a repeat in VASP isn't wholly independent. "}, "run_times": ["melt and quench of 2 cells with the learned potential PET-MAD, 64 runs (154 atoms): 2,962 to 6,970 s each on 4 vCPUs (AMD EPYC).", "r²SCAN relaxation in our DFT code, 128 runs (154 atoms): 125 to 928 s each on 16 vCPUs (AMD EPYC, Intel Xeon).", "HSE06 single point in our DFT code, 4 runs (154 atoms): 391 to 704 s each on 16 vCPUs (AMD EPYC, Intel Xeon)."]}